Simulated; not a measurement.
{"material": "amorphous Hf₈₅La₁₅ oxide", "nominal_atomic_percent": {"Hf": 29.06, "La": 5.13, "O": 65.81}, "how_its_cells_were_made": "The learned potential PET-MAD-S 1.6 cooled 6 melts of about 100 atoms (starting temperature 4300 to 4500 K) at 94 to 98 K/ps, with its pressure corrected to DFT's, to 45% of their starting temperature, and then to 300 K in a few ps. VASP, in r²SCAN+rVV10 without spin, then relaxed each glass's atoms and volume at 0 K. Springs kept the hot anions from pairing. So fast a quench leaves more disorder than a real glass has, and the composition may really crystallise or unmix.", "cell": "Number 1 of 6. One cell's values scatter about the glass's.", "atoms_in_the_cell": {"Hf": 29, "La": 6, "O": 67}, "structure": {"method": "A learned potential's quench, last relaxed in r²SCAN+rVV10 by our DFT code.", "cubic_cell_side_angstrom": 11.084, "positions_angstrom": {"Hf": [[9.57, 3.9, 1.49], [8.16, 3.02, 6.79], [9.18, 6.53, 3.51], [4.61, 1.01, 0.92], [7.24, 10.13, 0.48], [4.57, 2.73, 6.53], [4.9, 7.67, 6.4], [8.04, 8.57, 5.56], [0.3, 3.46, 10.06], [3.59, 2.28, 9.22], [5.97, 6.42, 3.2], [10.79, 3.39, 4.8], [9.06, 6.54, 10.8], [0.86, 1.75, 2.07], [1.0, 0.65, 7.15], [10.22, 9.31, 1.27], [1.77, 7.32, 0.47], [5.44, 10.83, 4.17], [3.56, 4.31, 0.82], [1.83, 10.61, 10.8], [7.32, 6.41, 8.04], [5.27, 7.33, 10.46], [2.77, 5.53, 8.67], [9.2, 0.45, 3.7], [4.08, 8.93, 1.97], [10.75, 5.93, 6.96], [3.25, 2.19, 3.78], [2.22, 8.66, 7.68], [9.71, 0.84, 9.45]], "La": [[10.01, 8.89, 8.75], [6.82, 3.0, 3.49], [2.49, 5.62, 3.92], [1.37, 9.61, 3.9], [6.15, 10.55, 8.35], [7.12, 3.04, 10.16]], "O": [[10.31, 10.92, 7.74], [1.45, 3.28, 3.58], [7.66, 3.32, 1.36], [7.24, 0.6, 3.9], [3.08, 6.78, 6.94], [5.37, 7.05, 8.38], [10.08, 2.22, 2.8], [7.37, 4.43, 8.06], [10.96, 10.89, 2.56], [4.17, 9.25, 7.44], [2.08, 5.53, 1.35], [5.56, 7.47, 1.49], [0.8, 4.98, 8.48], [3.74, 3.74, 5.0], [2.53, 7.72, 2.59], [1.2, 9.21, 1.06], [5.0, 1.55, 2.87], [0.42, 7.77, 7.24], [9.77, 4.16, 6.53], [4.39, 1.09, 5.27], [8.56, 8.52, 0.24], [8.22, 1.77, 8.3], [9.55, 2.29, 10.78], [3.52, 8.33, 0.08], [0.26, 1.98, 8.71], [4.8, 2.91, 10.91], [5.71, 10.27, 1.98], [9.8, 4.7, 10.56], [10.09, 4.72, 3.37], [3.88, 9.61, 3.87], [7.41, 5.21, 3.76], [4.56, 6.87, 4.5], [10.66, 10.4, 10.58], [0.42, 3.52, 1.02], [6.4, 0.85, 11.08], [3.01, 2.49, 1.69], [7.52, 7.81, 3.67], [6.4, 3.06, 5.86], [2.36, 3.74, 10.09], [1.15, 1.29, 0.13], [3.22, 10.68, 1.34], [6.15, 9.5, 5.6], [8.62, 10.56, 1.9], [3.62, 0.54, 10.16], [1.65, 10.01, 6.21], [2.09, 7.32, 9.42], [0.37, 1.65, 5.6], [0.77, 5.17, 5.46], [3.99, 4.07, 7.96], [7.89, 8.64, 7.61], [9.31, 9.99, 4.95], [9.41, 6.95, 5.54], [10.87, 7.47, 11.0], [5.37, 1.8, 8.29], [10.44, 7.98, 2.83], [9.32, 6.52, 8.57], [2.01, 0.72, 3.52], [8.81, 5.9, 1.55], [4.75, 4.86, 2.4], [2.78, 1.7, 7.48], [7.08, 6.34, 10.19], [6.71, 6.82, 6.16], [5.9, 9.22, 10.25], [8.89, 2.29, 4.98], [1.63, 10.16, 8.85], [4.02, 5.68, 10.41], [8.15, 10.61, 9.73]]}}, "density": {"method": "The volume that VASP's r²SCAN+rVV10 gave after the learned potential's quench.", "known_error": "It was 4% from the measured density (root mean square) in 45 oxide glasses and dense films.", "g_per_cm3": 8.64}, "thermal_conductivity": {"method": "Calculated by the harmonic theory of Allen and Feldman, in r²SCAN+rVV10 without spin, by our plane-wave PAW DFT code. That relaxed the cell's atoms again at its volume, to 0.003 eV/Å, and found its force constants by perturbation theory, at 500 eV and Γ. They were interpolated to 4×4×4 wavevectors, with the long-ranged forces of the Born charges. A mode's diffusivity sums its couplings to the others by the heat flux, and we gave that sum's delta function a Gaussian's standard deviation of 1 meV, which is four spacings of the lower half of the modes. The modes have Bose–Einstein statistics, and the structure is frozen at every temperature. Anharmonicity, the long free paths of sound waves, any electrons' heat and a film's interfaces are left out.", "known_error": "It usually reads low, and it failed its check on films. For about 55 bulk oxide glasses at room temperature, it gave a median 0.8 of the measured value, and 0.65 to 1.1 for eight in ten. About a quarter of those were measured as diffusivities, which we multiplied by our own heat capacities. For 19 oxide and nitride films the median was 0.8 too, but that range was 0.5 to 1.6, and it predicted the changes between one laboratory's films no better than assuming none. In–Zn and In–Ga–Zn oxides read 0.45 to 0.75, and no oxide of Hf or Zr could be checked. Other temperatures are nearly unchecked, and the cold values can be much lower still, as Si₃N₄'s was at 100 K.", "at_300_k_w_per_m_k": 0.787, "along_x_y_and_z_at_300_k_w_per_m_k": [0.776, 0.769, 0.816], "by_temperature_w_per_m_k": {"100 K": 0.403, "150 K": 0.548, "200 K": 0.655, "250 K": 0.732, "300 K": 0.787, "400 K": 0.854, "500 K": 0.892, "600 K": 0.914}}, "dielectric_response": {"method": "Perturbation theory in r²SCAN+rVV10 by our DFT code, on a shifted 2×2×2 mesh, with the ions' part from the harmonic modes at Γ. One soft mode can dominate that part in a cell.", "known_error": "These weren't themselves checked against measurements. In 356 oxide cells both constants were a median 2% above those of a method in VASP, whose static constant erred by about 25% against measured oxides. That one was 1.6 to 1.8 times too high for five of nine films with much La or Zr, and only 0.4 to 0.6 of the four highest measured constants, those of Nb₂O₅, SrTa₂O₆, LaLuO₃ and a bismuth borate.", "electronic_dielectric_constant": 4.24, "static_dielectric_constant": 19.8, "mean_born_charges_e": {"Hf": 4.95, "La": 4.29, "O": -2.53}}, "run_times": ["r²SCAN+rVV10 relaxation, perturbation theory with a field and Allen–Feldman sums in our DFT code (102 atoms): 936 s on 16 vCPUs (AMD EPYC)."]}